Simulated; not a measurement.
{"formula": "Hf7ZrO16", "space_group": "P-1", "property": "Seebeck coefficient against doping and temperature", "of": {"carriers": "electrons"}, "method": {"name": "Boltzmann equation at a constant relaxation time, on HSE06's bands without spin–orbit coupling, as our own script fitted them to its levels and r²SCAN's", "program": "The DFT code and BoltzTraP2 26.3.1", "known_error": "In our only tests with gaps over 1 eV in r²SCAN, on three oxides and TiCoSb, whose gaps reach 2.2 eV, it fell short of all 14 measured coefficients, typically by a third. Those tests were with spin–orbit coupling."}, "notes": ["BoltzTraP2 interpolated the bands from 332 k-points that symmetry leaves distinct, and misses further points near the edges by about 4 meV.", "Each mass is that of one parabolic band with as many electrons and the same conductivity or Seebeck coefficient.", "The values without an axis are for grains of all orientations side by side. In so low a symmetry the axes are the conductivity's principal ones, which are found anew at each doping and temperature.", "While one sign of carrier conducts, the coefficient depends on how the relaxation time changes with energy, and not on its length. The second set of values has scattering in proportion to the density of states, which in doped crystals missed measurements by more, nearly always falling short, and sometimes had the wrong sign.", "The highest power factor is sought among the dopings of 10¹⁷ to 10²¹ per cm³ that give the coefficient the carriers' own sign, and leave the Fermi level within 0.5 eV of the gap.", "Doping only moves the Fermi level in the static crystal's bands, which is crude at 10²¹ per cm³. Phonon drag and polarons are left out, and whether the crystal can be so doped or so heated isn't calculated.", "The remaining notes are on the crystal's structure and ground state.", "The gap in r²SCAN is typically 20 to 30% too narrow, by our tests."], "caution": "Some of these results are doubtful; see the notes after them.", "values": {"net_doping_per_cm3": [1e+18, 1e+19, 1e+20, 1e+21], "seebeck_coefficient_microvolt_per_K": {"300 K": [-573, -376, -190, -50], "600 K": [-662, -464, -269, -92], "900 K": [-706, -508, -311, -122]}, "seebeck_coefficient_with_scattering_by_density_of_states_microvolt_per_K": {"300 K": [-510, -314, -134, -17], "600 K": [-602, -405, -212, -47], "900 K": [-653, -455, -258, -75]}, "seebeck_coefficient_by_axis_microvolt_per_K": {"best conducting": {"300 K": [-578, -381, -195, -52], "600 K": [-667, -469, -274, -94], "900 K": [-708, -510, -313, -122]}, "second": {"300 K": [-562, -365, -179, -34], "600 K": [-644, -446, -251, -71], "900 K": [-688, -490, -293, -106]}, "third": {"300 K": [-589, -392, -208, -79], "600 K": [-694, -496, -301, -122], "900 K": [-738, -540, -343, -150]}}, "conductivity_over_relaxation_time_1e18_per_ohm_m_s": {"300 K": [0.018, 0.18, 1.7, 13], "600 K": [0.015, 0.15, 1.4, 11], "900 K": [0.012, 0.12, 1.1, 9.1]}, "conductivity_over_relaxation_time_by_axis_1e18_per_ohm_m_s": {"best conducting": {"300 K": [0.027, 0.27, 2.6, 21], "600 K": [0.023, 0.23, 2.2, 18], "900 K": [0.019, 0.19, 1.8, 15]}, "second": {"300 K": [0.021, 0.21, 1.9, 12], "600 K": [0.015, 0.15, 1.5, 9.6], "900 K": [0.011, 0.11, 1.1, 7.7]}, "third": {"300 K": [0.0053, 0.053, 0.53, 5.6], "600 K": [0.0053, 0.053, 0.53, 5.2], "900 K": [0.0049, 0.049, 0.49, 4.6]}}, "fermi_level_above_the_conduction_band_bottom_eV": {"300 K": [-0.11, -0.05, 0.02, 0.16], "600 K": [-0.28, -0.16, -0.03, 0.14], "900 K": [-0.47, -0.29, -0.11, 0.11]}, "conductivity_mass_in_electron_masses": {"300 K": [1.6, 1.6, 1.7, 2.2], "600 K": [1.9, 1.9, 2.0, 2.6], "900 K": [2.4, 2.4, 2.5, 3.1]}, "seebeck_mass_in_electron_masses": {"300 K": [1.8, 1.9, 1.9, 1.7], "600 K": [1.8, 1.8, 1.8, 1.6], "900 K": [1.7, 1.7, 1.7, 1.5]}, "highest_power_factor_over_relaxation_time_1e10_W_per_m_K2_s": {"300 K": 6.7, "600 K": 13, "900 K": 16}, "doping_at_that_power_factor_per_cm3": {"300 K": 2e+20, "600 K": 3e+20, "900 K": 5e+20}, "seebeck_coefficient_at_that_power_factor_microvolt_per_K": {"300 K": -136, "600 K": -171, "900 K": -183}, "gap_of_these_bands_eV": 5.58}, "structure": {"cell": {"a": 8.501, "b": 8.502, "c": 9.49, "alpha": 110.88, "beta": 108.04, "gamma": 104.81}, "sites": [["Hf", "2i", 0.1248, 0.1172, 0.284], ["Hf", "2i", 0.1249, 0.6171, 0.784], ["Hf", "2i", 0.1667, 0.4087, 0.0337], ["Hf", "2i", 0.166, 0.9085, 0.5341], ["Hf", "2i", 0.3331, 0.091, 0.9659], ["Hf", "2i", 0.3327, 0.59, 0.4655], ["Hf", "2i", 0.375, 0.3833, 0.7161], ["Zr", "2i", 0.3758, 0.8832, 0.2169], ["O", "2i", 0.0886, 0.1317, 0.887], ["O", "2i", 0.0887, 0.6315, 0.387], ["O", "2i", 0.1094, 0.6458, 0.0139], ["O", "2i", 0.1103, 0.1475, 0.5154], ["O", "2i", 0.1317, 0.345, 0.2349], ["O", "2i", 0.1318, 0.8452, 0.7348], ["O", "2i", 0.2442, 0.9525, 0.3635], ["O", "2i", 0.2447, 0.4518, 0.8629], ["O", "2i", 0.2551, 0.0494, 0.1371], ["O", "2i", 0.2552, 0.5479, 0.637], ["O", "2i", 0.3667, 0.1546, 0.7648], ["O", "2i", 0.3678, 0.6529, 0.2649], ["O", "2i", 0.3896, 0.3528, 0.4847], ["O", "2i", 0.3895, 0.8528, 0.9837], ["O", "2i", 0.4098, 0.8668, 0.612], ["O", "2i", 0.4113, 0.368, 0.1122]], "relaxed_in": "r²SCAN", "starting_structure": "an ordered model of a disordered alloy, made by putting other elements into a structure from the Materials Project or the Crystallography Open Database and relaxing it with the learned potential PET-OMat"}, "ground_state": {"method": "r²SCAN", "program": "dft", "energy_above_hull_meV_per_atom": 0, "magnetic_order": "none"}, "notes_on_the_results": {"notes": ["The bands are r²SCAN's, corrected by a fit to HSE06's own levels at 36 k-points. Near the edges the fit misses a point that is left out of it by about 2 meV, on average.", "The bands have a gap of 5.58 eV, against a gap of 4.50 eV in r²SCAN.", "Within 0.3 eV of their bottom, the conduction bands have minima at the zone-boundary point k = (0.5, −0.5, 0.5) (one valley) and at the zone-boundary point k = (0, 0.5, −0.5) (one valley, 0.29 eV higher). Here k is in the reciprocal axes of the conventional cell. Valleys with a barrier of under 15 meV between them count as one.", "These bands leave out spin–orbit coupling, which in so large a cell could need more than the 108 GiB of memory that we gave a run. It would change the coefficient wherever it splits or moves a band's edge. In the DFT code's r²SCAN, the bands have a gap of 4.49 eV with it, and a gap of 4.50 eV without."]}, "run_times": {"this_property": ["r²SCAN single point with band energies, 10 runs (48 atoms, 3×3×3 k-mesh): from 22 s (bands at 6 k-points) to 57 s (bands at 50 k-points) on 16 vCPUs, summing to 7.5 min.", "Gaussian-process model of a hybrid's correction to the bands, 3 runs: 2 to 4 s each on 4 vCPUs (AMD EPYC), summing to 10 s.", "HSE06 single point with band energies, 5 runs (48 atoms, 8 k-points, bands at 6 k-points, light settings): 49 to 80 s each on 32 vCPUs (AMD EPYC), summing to 5.0 min.", "BoltzTraP2, band interpolation and Boltzmann transport (48 atoms, 34 bands, 332 irreducible k-points): 9 s on 4 vCPUs (AMD EPYC).", "BoltzTraP2, band interpolation and search for valleys (48 atoms, 34 bands, 332 irreducible k-points): 3 s on 4 vCPUs (AMD EPYC).", "Together these used 4.7 vCPU-hours."]}}